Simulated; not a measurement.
{"formula": "V2AuAl", "space_group": "I4/mmm", "property": "magnetic ordering temperature, exchange couplings and magnons", "method": {"name": "r²SCAN linear response, with a classical Monte Carlo", "program": "The DFT code and UppASD 6.0.2"}, "notes": ["The spins are turned slightly, with all the electrons free to relax, and the energy is mapped on E = −Σ J e·e over pairs of unit vectors, so a positive J favours parallel spins.", "The Curie–Weiss temperature is much rougher than an ordering temperature, and can have the wrong sign where couplings compete.", "A coupling's neighbours are the number of such pairs that an atom of its first site has, on average.", "The values leave out spin–orbit coupling.", "The remaining notes are on the crystal's structure and ground state.", "r²SCAN can give a metal moments that are too large, or that the real one lacks, and can choose the wrong order.", "r²SCAN's large moments on V made several metals' volumes over 5% too large in our tests."], "caution": "Some of these results are doubtful; see the notes after them.", "values": {"neel_temperature_K": 862, "mean_field_temperature_K": 1430, "curie_weiss_temperature_K": -1790, "model_keeps_the_order": true, "magnon_bandwidth_meV": 491, "fastest_magnon_speed_km_per_s": 130, "mean_spins_with_what_they_induce_μB": {"V": 1.68}, "chief_couplings": [{"pair": "V–V", "distance_Å": 2.64, "neighbours": 4, "spins": "opposed", "J_meV": -89.3}, {"pair": "V–V", "distance_Å": 3.73, "neighbours": 4, "spins": "parallel", "J_meV": -14.3}, {"pair": "V–V", "distance_Å": 5.27, "neighbours": 4, "spins": "parallel", "J_meV": 9.6}, {"pair": "V–V", "distance_Å": 5.67, "neighbours": 4, "spins": "opposed", "J_meV": -8.1}, {"pair": "V–V", "distance_Å": 5.67, "neighbours": 4, "spins": "opposed", "J_meV": -1.0}, {"pair": "V–V", "distance_Å": 5.89, "neighbours": 8, "spins": "opposed", "J_meV": -4.1}, {"pair": "V–V", "distance_Å": 7.28, "neighbours": 16, "spins": "parallel", "J_meV": -1.5}]}, "structure": {"cell": {"a": 3.728, "c": 8.557}, "sites": [["V", "4d", 0, 0.5, 0.25], ["Au", "2a", 0, 0, 0], ["Al", "2b", 0, 0, 0.5]], "relaxed_in": "r²SCAN", "starting_structure": "a calculated one from the Alexandria database"}, "ground_state": {"method": "r²SCAN", "program": "dft", "energy_above_hull_meV_per_atom": 0, "magnetic_order": "antiferromagnetic"}, "notes_on_the_results": {"notes": ["The state that began with all its spins parallel has lost its moments, and lies 153 meV per spin above this order in r²SCAN, which is far less than parallel spins do in the model. So its spins don't follow the model, and none of these values can be relied on.", "In this calculation it is a metal.", "All of one atom's couplings add up to: V +371 meV. In such a sum each counts as positive where it favours this order. The model fades them out between 12 and 24 Å, and each sum is of the faded ones, though the chief couplings are given whole. In the model, parallel spins lie 417 meV per spin above this order, with the structure held.", "In the model this order is stable against every small turn, so no spiral, canting or other order lies lower.", "The magnons are from linear spin-wave theory without anisotropy. The long waves' speed in the slowest direction couldn't be settled. The higher magnons would be broadened by the electrons' spin flips.", "The response is on a k-mesh of 2,000 points, with a smearing of 0.1 eV.", "A metal's distant couplings converge slowly. In our test on 142 metals of up to 16 atoms, by the force theorem, a k-mesh 1.5 times as fine, with the couplings faded out by 36 Å, changed the mean-field temperature by a median 1%. It changed those stiffnesses and magnon speeds that we would give as values by a median 3%, and one in ten by over 14%, and it reversed the order's stability against small turns in 9 of the metals.", "The remaining notes are on the crystal's structure and ground state.", "The crystal's relaxation began in space group Immm with 4 atoms in the primitive cell, and ended within 0.03 Å of the higher symmetry of space group I4/mmm."]}, "run_times": {"this_property": ["r²SCAN single point (4 atoms, 245 k-points, spin-polarised, light settings): 8 s on 4 vCPUs (AMD EPYC).", "r²SCAN single point with exchange couplings (4 atoms, 2,000 k-points, spin-polarised): 9.1 min on 4 vCPUs (Intel Xeon).", "UppASD, classical Heisenberg Monte Carlo temperature scan with the model's ground state and spin waves (2 spins and 1,950 couplings per cell, supercells of some thousands of spins): 9.7 min on 4 vCPUs (AMD EPYC).", "Together these used 75 vCPU-minutes."]}}